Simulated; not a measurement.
{"formula": "RbCoO2", "space_group": "I-42d", "property": "magnetic ground state among collinear orders", "method": {"name": "r²SCAN+U (U = 2.3 eV on Co)", "program": "dft", "known_error": "On oxides and halides with a U in our tests, it told rightly whether a magnet has a net moment or is an antiferromagnet in 158 of 184, missed measured ordered moments by 0.3 μB on average, and gave an order to 10 of 11 that really have none. Its competing phases and elements may have used any of our builds. Put on one zero, their energies agreed within 0.13 meV per atom in nine of ten, but about one magnetic run in fifty ended in another state."}, "notes": ["The moments are spins alone, and a site's is that within a sphere whose radius is about 0.4 of its atom's shortest bond.", "In our tests on oxides, the gap in r²SCAN with a U missed measured ones by 0.5 eV on average, and was about as often too wide as too narrow."], "caution": "Some of these results are doubtful; see the notes after them.", "structure": {"cell": {"a": 5.928, "c": 7.31}, "sites": [["Rb", "4a", 0, 0, 0], ["Co", "4b", 0, 0, 0.5], ["O", "8d", 0.3945, 0.25, 0.125]], "relaxed_in": "r²SCAN+U (U = 2.3 eV on Co)", "starting_structure": "a guess, made by putting other elements into another crystal's structure, and relaxing or resizing it with learned potentials"}, "values": {"magnetic_order": "antiferromagnetic", "kind_of_order_is_decided_in_this_method": true, "net_moment_μB_per_formula_unit": 0.0, "site_moments_μB": {"Co": [2.73, -2.73]}, "list_of_orders": [{"order": "the ground state's order (spins opposed in all of the Co–Co pairs at 3.47 Å and all at 3.53 Å)", "energy_meV_per_magnetic_atom": -277}, {"order": "spins opposed in all of the Co–Co pairs at 3.47 Å and half at 3.53 Å", "energy_meV_per_magnetic_atom": -223}, {"order": "spins opposed in half of the Co–Co pairs at 3.47 Å and all at 3.53 Å", "energy_meV_per_magnetic_atom": -199}, {"order": "spins opposed in all of the Co–Co pairs at 3.47 Å and none at 3.53 Å", "energy_meV_per_magnetic_atom": -166}, {"order": "parallel spins", "energy_meV_per_magnetic_atom": 0}]}, "ground_state": {"method": "r²SCAN+U", "program": "dft", "energy_above_hull_meV_per_atom": 0}, "notes_on_the_results": {"notes": ["By their coarse meshes of k-points, the list's energies can be several meV off.", "Spins are opposed in all of the Co–Co pairs at 3.48 Å. The spins form alternating (110) layers, 2.1 Å apart. The pairs that O bridges at over 140° are Co–O–Co at 3.48 Å (140°), all opposed.", "This is the lowest state found from ten collinear starts. The list's distances and energies, per Co, are from rougher runs with fewer k-points, on the structure relaxed from parallel spins. With the two compared states relaxed and with the full k-points, this state lies 298 meV per Co below parallel spins. The list leaves out further states, from −150 up.", "The electrons with a U may settle in several states, and this is the lowest that a search found in this cell. A run that starts from free atoms' orbitals, with high parallel spins, ends instead in another insulating state. That lies 8 meV per atom above the lowest state that a search of the orbitals finds, with both on a starting guess that a learned potential had relaxed and DFT hadn't."]}}